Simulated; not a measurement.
{"formula": "Na3Al(SO4)3", "space_group": "R-3", "property": "refractive index and optical absorption", "method": {"name": "r²SCAN by independent particles, moved to HSE06's gap, without excitons, local fields, phonons or spin–orbit coupling", "program": "dft", "known_error": "In our tests on 54 crystals with direct gaps over 1.2 eV, it missed the refractive index measured below the gap by 3% on average, while Abbe numbers were about a quarter too high, and absorption near the edge was often only half the measured."}, "notes": ["The onsets share the error of HSE06's gap. In our tests on 19 crystals other than halides to which it gave over 6 eV, HSE06 missed the measured gap, mostly an edge of absorption, by 0.65 eV on average, and was usually too narrow.", "The remaining notes are on the crystal's structure and ground state.", "The gap in r²SCAN is typically 20 to 30% too narrow, by our tests."], "structure": {"cell": {"a": 13.262, "c": 8.943}, "sites": [["Na", "18f", 0.0263, 0.44, 0.3234], ["Al", "3a", 0, 0, 0], ["Al", "3b", 0, 0, 0.5], ["S", "18f", 0.0231, 0.1816, 0.2418], ["O", "18f", 0.0151, 0.8886, 0.616], ["O", "18f", 0.0317, 0.746, 0.7572], ["O", "18f", 0.0321, 0.9012, 0.8854], ["O", "18f", 0.0876, 0.5697, 0.8942]], "relaxed_in": "r²SCAN", "starting_structure": "a guess, made by putting other elements into another crystal's structure, and relaxing or resizing it with learned potentials"}, "values": {"refractive_index_at_long_wavelengths": 1.55, "electronic_permittivity": 2.41, "refractive_index_at_589_nm": 1.56, "refractive_index_at_589_nm_by_polarisation": {"across c": 1.56, "along c": 1.55}, "birefringence_at_long_wavelengths": 0.01, "birefringence_at_589_nm": 0.011, "abbe_number": 88, "onset_of_direct_absorption_at_1_per_μm_eV": 8.88, "onset_above_band_gap_eV": 1.18, "onset_of_direct_absorption_at_10_per_μm_eV": 9.75, "direct_absorption_at_589_nm_per_μm": 0, "efficiency_of_an_ideal_solar_cell_0.5_μm_thick_by_direct_absorption_percent": 0.0}, "ground_state": {"method": "r²SCAN", "program": "dft", "energy_above_hull_meV_per_atom": 0, "magnetic_order": "none"}, "notes_on_the_results": {"notes": ["Every transition is moved up by 1.17 eV, which makes the least direct gap 7.76 eV, as in HSE06. The band gap in HSE06 is 7.71 eV, and without phonons nothing is absorbed between the two.", "The transition across r²SCAN's least direct gap, at Γ, is weak: its Kane energy 2|p|²/m is 0.12 eV, as a mean over polarisations (0.18 across c and 0.00 along c). That is summed over the 2 transitions within about 0.03 eV of the lowest. The first transition at that point whose mean Kane energy is 1 eV or more lies 1.60 eV higher.", "Direct absorption that is under 1 per μm, but can still matter in a thick piece, begins at the least direct gap of 7.76 eV.", "Some polarisation reaches 1 per μm at 8.82 eV, and at 8.92 eV all of them do, a spread of 0.10 eV. By axis, it is first reached at 8.92 eV across c and 8.82 eV along c.", "Up to 15 eV, the mean ε₂, smoothed by 0.1 eV, has peaks of 3.8 at 11.1 eV and 2.6 at 14.0 eV."]}, "run_times": {"this_property": ["HSE06 single point with band energies (38 atoms, 3×3×3 k-mesh, bands at 3 k-points): 36 s on 16 vCPUs (AMD EPYC).", "r²SCAN single point with independent-particle optics (38 atoms, 54 k-points, 236 bands, k·p interpolation between the k-points): 47 s on 16 vCPUs (Intel Xeon).", "r²SCAN single point with independent-particle optics (38 atoms, 54 k-points, 1 k-point for the optics, 78 empty bands): 16 s on 16 vCPUs (Intel Xeon).", "Together these used 26 vCPU-minutes."]}}